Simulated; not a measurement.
{"formula": "BaSi2B2O8", "space_group": "Pnma", "property": "infrared spectrum", "method": {"name": "r²SCAN, from the harmonic vibrations at Γ and the Born charges", "program": "dft", "known_error": "In our tests of r²SCAN on 200 measured infrared and Raman lines of 41 crystals, half of the frequencies were within 1.6% and nine in ten within 7%, soft ones worst, but no intensity was compared with a measurement."}, "notes": ["By symmetry, the optical modes are 21Ag + 18B1g + 21B2g + 18B3g, seen in Raman spectra alone; 20B1u + 17B2u + 20B3u, seen in infrared spectra alone; and 18Au, seen in neither.", "Only a few kinds of bond are examined in naming a mode's motion, so it may also stretch others.", "The lines are at their harmonic, transverse frequencies. Stability away from Γ wasn't calculated. Intensities are areas, averaged over directions and for a mole of the formula as it's written. A relative one has the largest as 100, and is null where symmetry forbids the line. Brackets give the direction of the field that is absorbed. Only the main shares of the kinetic energy are given.", "The remaining notes are on the crystal's structure and ground state.", "The gap in r²SCAN is typically 20 to 30% too narrow, by our tests."], "structure": {"cell": {"a": 8.162, "b": 8.205, "c": 9.065}, "sites": [["Ba", "4c", 0.1118, 0.25, 0.0825], ["Si", "8d", 0.0739, 0.0668, 0.6891], ["B", "8d", 0.2278, 0.0868, 0.4106], ["O", "4c", 0.2887, 0.25, 0.3782], ["O", "4c", 0.4973, 0.25, 0.8113], ["O", "8d", 0.0692, 0.0649, 0.3387], ["O", "8d", 0.1475, 0.0305, 0.8524], ["O", "8d", 0.2199, 0.0487, 0.5692]], "relaxed_in": "r²SCAN", "starting_structure": "a measured one from the Crystallography Open Database"}, "values": {"infrared_active_lines": 57, "strongest_line_cm-1": 928, "its_intensity_km_per_mol": 1925, "total_intensity_km_per_mol": 11566, "highest_polar_longitudinal_frequency_cm-1": 1218, "lines": [{"frequency_cm-1": 75, "symmetry": "Ag", "relative_intensity": null, "raman_active": true, "kinetic_energy": "Ba 89%"}, {"frequency_cm-1": 82, "symmetry": "B2g", "relative_intensity": null, "raman_active": true, "kinetic_energy": "Ba 95%"}, {"frequency_cm-1": 87, "symmetry": "B1u (∥ c)", "relative_intensity": 0, "raman_active": false, "kinetic_energy": "Ba 93%"}, {"frequency_cm-1": 90, "symmetry": "B3u (∥ a)", "relative_intensity": 0, "raman_active": false, "kinetic_energy": "Ba 82%"}, {"frequency_cm-1": 91, "symmetry": "Ag", "relative_intensity": null, "raman_active": true, "kinetic_energy": "Ba 92%"}, {"frequency_cm-1": 94, "symmetry": "B3g", "relative_intensity": null, "raman_active": true, "kinetic_energy": "Ba 89%"}, {"frequency_cm-1": 94, "symmetry": "B2g", "relative_intensity": null, "raman_active": true, "kinetic_energy": "Ba 83%, O 16%"}, {"frequency_cm-1": 97, "symmetry": "Au", "relative_intensity": null, "raman_active": false, "kinetic_energy": "Ba 98%"}, {"frequency_cm-1": 100, "symmetry": "B2u (∥ b)", "relative_intensity": 1, "raman_active": false, "kinetic_energy": "O 68%"}, {"frequency_cm-1": 109, "symmetry": "B1g", "relative_intensity": null, "raman_active": true, "kinetic_energy": "Ba 84%"}, {"frequency_cm-1": 121, "symmetry": "Ag", "relative_intensity": null, "raman_active": true, "kinetic_energy": "O 73%"}, {"frequency_cm-1": 122, "symmetry": "B3u (∥ a)", "relative_intensity": 4, "raman_active": false, "kinetic_energy": "Ba 68%, O 22%"}, {"frequency_cm-1": 123, "symmetry": "B1u (∥ c)", "relative_intensity": 4, "raman_active": false, "kinetic_energy": "Ba 55%, O 30%"}, {"frequency_cm-1": 135, "symmetry": "B2u (∥ b)", "relative_intensity": 4, "raman_active": false, "kinetic_energy": "Ba 50%, O 32%"}, {"frequency_cm-1": 136, "symmetry": "B2g", "relative_intensity": null, "raman_active": true, "kinetic_energy": "O 82%"}, {"frequency_cm-1": 137, "symmetry": "B1g", "relative_intensity": null, "raman_active": true, "kinetic_energy": "O 68%, Si 17%"}, {"frequency_cm-1": 145, "symmetry": "B3g", "relative_intensity": null, "raman_active": true, "kinetic_energy": "O 90%"}, {"frequency_cm-1": 154, "symmetry": "Ag", "relative_intensity": null, "raman_active": true, "kinetic_energy": "O 81%, Si 16%"}, {"frequency_cm-1": 161, "symmetry": "Au", "relative_intensity": null, "raman_active": false, "kinetic_energy": "O 68%, Si 23%"}, {"frequency_cm-1": 169, "symmetry": "B1u (∥ c)", "relative_intensity": 0, "raman_active": false, "kinetic_energy": "O 92%"}, {"frequency_cm-1": 170, "symmetry": "B3u (∥ a)", "relative_intensity": 0, "raman_active": false, "kinetic_energy": "O 87%"}, {"frequency_cm-1": 181, "symmetry": "Ag", "relative_intensity": null, "raman_active": true, "kinetic_energy": "O 84%"}, {"frequency_cm-1": 186, "symmetry": "B1g", "relative_intensity": null, "raman_active": true, "kinetic_energy": "O 85%"}, {"frequency_cm-1": 195, "symmetry": "B1g", "relative_intensity": null, "raman_active": true, "kinetic_energy": "O 74%, Si 20%"}, {"frequency_cm-1": 197, "symmetry": "Au", "relative_intensity": null, "raman_active": false, "kinetic_energy": "O 69%, Si 23%"}, {"frequency_cm-1": 198, "symmetry": "B2g", "relative_intensity": null, "raman_active": true, "kinetic_energy": "O 79%, Si 16%"}, {"frequency_cm-1": 200, "symmetry": "Au", "relative_intensity": null, "raman_active": false, "kinetic_energy": "O 88%"}, {"frequency_cm-1": 204, "symmetry": "B1u (∥ c)", "relative_intensity": 1, "raman_active": false, "kinetic_energy": "O 72%"}, {"frequency_cm-1": 208, "symmetry": "B3g", "relative_intensity": null, "raman_active": true, "kinetic_energy": "O 65%, Si 29%"}, {"frequency_cm-1": 214, "symmetry": "B2g", "relative_intensity": null, "raman_active": true, "kinetic_energy": "O 74%, Si 19%"}, {"frequency_cm-1": 240, "symmetry": "Ag", "relative_intensity": null, "raman_active": true, "kinetic_energy": "O 75%, Si 19%"}, {"frequency_cm-1": 243, "symmetry": "B3u (∥ a)", "relative_intensity": 0, "raman_active": false, "kinetic_energy": "O 87%"}, {"frequency_cm-1": 244, "symmetry": "B1u (∥ c)", "relative_intensity": 0, "raman_active": false, "kinetic_energy": "O 91%"}, {"frequency_cm-1": 250, "symmetry": "B3g", "relative_intensity": null, "raman_active": true, "kinetic_energy": "O 78%"}, {"frequency_cm-1": 253, "symmetry": "B2g", "relative_intensity": null, "raman_active": true, "kinetic_energy": "O 88%"}, {"frequency_cm-1": 271, "symmetry": "B3u (∥ a)", "relative_intensity": 0, "raman_active": false, "kinetic_energy": "O 80%"}, {"frequency_cm-1": 278, "symmetry": "B1u (∥ c)", "relative_intensity": 0, "raman_active": false, "kinetic_energy": "O 83%"}, {"frequency_cm-1": 282, "symmetry": "B2u (∥ b)", "relative_intensity": 0, "raman_active": false, "kinetic_energy": "O 86%"}, {"frequency_cm-1": 283, "symmetry": "B1g", "relative_intensity": null, "raman_active": true, "kinetic_energy": "O 72%, Si 19%"}, {"frequency_cm-1": 297, "symmetry": "Au", "relative_intensity": null, "raman_active": false, "kinetic_energy": "O 69%, Si 21%"}, {"frequency_cm-1": 305, "symmetry": "B3u (∥ a)", "relative_intensity": 1, "raman_active": false, "kinetic_energy": "O 96%"}, {"frequency_cm-1": 306, "symmetry": "Ag", "relative_intensity": null, "raman_active": true, "kinetic_energy": "O 90%"}, {"frequency_cm-1": 306, "symmetry": "B2g", "relative_intensity": null, "raman_active": true, "kinetic_energy": "O 83%"}, {"frequency_cm-1": 307, "symmetry": "B1g", "relative_intensity": null, "raman_active": true, "kinetic_energy": "O 56%, Si 35%"}, {"frequency_cm-1": 312, "symmetry": "B3g", "relative_intensity": null, "raman_active": true, "kinetic_energy": "O 67%, Si 28%"}, {"frequency_cm-1": 314, "symmetry": "Au", "relative_intensity": null, "raman_active": false, "kinetic_energy": "O 64%, Si 35%"}, {"frequency_cm-1": 329, "symmetry": "B2g", "relative_intensity": null, "raman_active": true, "kinetic_energy": "O 80%"}, {"frequency_cm-1": 334, "symmetry": "B2u (∥ b)", "relative_intensity": 0, "raman_active": false, "kinetic_energy": "O 99%"}, {"frequency_cm-1": 337, "symmetry": "B1u (∥ c)", "relative_intensity": 0, "raman_active": false, "kinetic_energy": "O 92%"}, {"frequency_cm-1": 337, "symmetry": "Ag", "relative_intensity": null, "raman_active": true, "kinetic_energy": "O 75%, Si 18%"}, {"frequency_cm-1": 356, "symmetry": "B3u (∥ a)", "relative_intensity": 0, "raman_active": false, "kinetic_energy": "O 88%"}, {"frequency_cm-1": 365, "symmetry": "B3g", "relative_intensity": null, "raman_active": true, "kinetic_energy": "O 52%, Si 40%"}, {"frequency_cm-1": 367, "symmetry": "B2u (∥ b)", "relative_intensity": 0, "raman_active": false, "kinetic_energy": "O 69%, Si 26%"}, {"frequency_cm-1": 387, "symmetry": "B3u (∥ a)", "relative_intensity": 0, "raman_active": false, "kinetic_energy": "O 89%"}, {"frequency_cm-1": 392, "symmetry": "Au", "relative_intensity": null, "raman_active": false, "kinetic_energy": "O 82%"}, {"frequency_cm-1": 400, "symmetry": "B3g", "relative_intensity": null, "raman_active": true, "kinetic_energy": "O 81%, Si 16%"}, {"frequency_cm-1": 406, "symmetry": "Ag", "relative_intensity": null, "raman_active": true, "kinetic_energy": "O 80%"}, {"frequency_cm-1": 414, "symmetry": "Ag", "relative_intensity": null, "raman_active": true, "kinetic_energy": "O 89%"}, {"frequency_cm-1": 415, "symmetry": "B2g", "relative_intensity": null, "raman_active": true, "kinetic_energy": "O 90%"}, {"frequency_cm-1": 418, "symmetry": "B2u (∥ b)", "relative_intensity": 13, "raman_active": false, "kinetic_energy": "O 55%, Si 32%"}, {"frequency_cm-1": 418, "symmetry": "B1u (∥ c)", "relative_intensity": 0, "raman_active": false, "kinetic_energy": "O 90%"}, {"frequency_cm-1": 422, "symmetry": "B1g", "relative_intensity": null, "raman_active": true, "kinetic_energy": "O 54%, Si 45%"}, {"frequency_cm-1": 424, "symmetry": "Au", "relative_intensity": null, "raman_active": false, "kinetic_energy": "O 60%, Si 35%"}, {"frequency_cm-1": 428, "symmetry": "B1u (∥ c)", "relative_intensity": 17, "raman_active": false, "kinetic_energy": "O 79%, Si 16%"}, {"frequency_cm-1": 439, "symmetry": "B2u (∥ b)", "relative_intensity": 0, "raman_active": false, "kinetic_energy": "O 59%, Si 40%"}, {"frequency_cm-1": 446, "symmetry": "B2g", "relative_intensity": null, "raman_active": true, "kinetic_energy": "O 85%"}, {"frequency_cm-1": 449, "symmetry": "B3u (∥ a)", "relative_intensity": 3, "raman_active": false, "kinetic_energy": "O 80%, Si 17%"}, {"frequency_cm-1": 452, "symmetry": "B3g", "relative_intensity": null, "raman_active": true, "kinetic_energy": "O 53%, Si 39%"}, {"frequency_cm-1": 461, "symmetry": "B1g", "relative_intensity": null, "raman_active": true, "kinetic_energy": "O 64%, Si 27%"}, {"frequency_cm-1": 463, "symmetry": "B1u (∥ c)", "relative_intensity": 4, "raman_active": false, "kinetic_energy": "O 88%"}, {"frequency_cm-1": 464, "symmetry": "Ag", "relative_intensity": null, "raman_active": true, "kinetic_energy": "O 92%"}, {"frequency_cm-1": 469, "symmetry": "B3u (∥ a)", "relative_intensity": 1, "raman_active": false, "kinetic_energy": "O 80%"}, {"frequency_cm-1": 508, "symmetry": "B2g", "relative_intensity": null, "raman_active": true, "kinetic_energy": "O 76%, Si 16%"}, {"frequency_cm-1": 516, "symmetry": "B2u (∥ b)", "relative_intensity": 2, "raman_active": false, "kinetic_energy": "O 73%, Si 23%"}, {"frequency_cm-1": 527, "symmetry": "B2g", "relative_intensity": null, "raman_active": true, "kinetic_energy": "O 66%, Si 26%"}, {"frequency_cm-1": 527, "symmetry": "B3u (∥ a)", "relative_intensity": 2, "raman_active": false, "kinetic_energy": "O 89%"}, {"frequency_cm-1": 528, "symmetry": "B3g", "relative_intensity": null, "raman_active": true, "kinetic_energy": "O 70%, Si 21%"}, {"frequency_cm-1": 533, "symmetry": "B1u (∥ c)", "relative_intensity": 0, "raman_active": false, "kinetic_energy": "O 90%"}, {"frequency_cm-1": 542, "symmetry": "B1g", "relative_intensity": null, "raman_active": true, "kinetic_energy": "O 83%"}, {"frequency_cm-1": 547, "symmetry": "Au", "relative_intensity": null, "raman_active": false, "kinetic_energy": "O 82%"}, {"frequency_cm-1": 556, "symmetry": "Ag", "relative_intensity": null, "raman_active": true, "kinetic_energy": "O 68%, Si 27%"}, {"frequency_cm-1": 569, "symmetry": "Ag", "relative_intensity": null, "raman_active": true, "kinetic_energy": "O 95%"}, {"frequency_cm-1": 572, "symmetry": "B2g", "relative_intensity": null, "raman_active": true, "kinetic_energy": "O 96%"}, {"frequency_cm-1": 579, "symmetry": "B3g", "relative_intensity": null, "raman_active": true, "kinetic_energy": "O 89%"}, {"frequency_cm-1": 582, "symmetry": "B2u (∥ b)", "relative_intensity": 12, "raman_active": false, "kinetic_energy": "O 77%, Si 18%"}, {"frequency_cm-1": 584, "symmetry": "B1g", "relative_intensity": null, "raman_active": true, "kinetic_energy": "O 86%"}, {"frequency_cm-1": 586, "symmetry": "B3u (∥ a)", "relative_intensity": 0, "raman_active": false, "kinetic_energy": "O 71%, Si 25%"}, {"frequency_cm-1": 589, "symmetry": "Au", "relative_intensity": null, "raman_active": false, "kinetic_energy": "O 77%"}, {"frequency_cm-1": 594, "symmetry": "B1u (∥ c)", "relative_intensity": 10, "raman_active": false, "kinetic_energy": "O 83%"}, {"frequency_cm-1": 607, "symmetry": "B2g", "relative_intensity": null, "raman_active": true, "kinetic_energy": "O 69%, Si 27%"}, {"frequency_cm-1": 608, "symmetry": "Ag", "relative_intensity": null, "raman_active": true, "kinetic_energy": "O 83%, Si 15%"}, {"frequency_cm-1": 621, "symmetry": "B3u (∥ a)", "relative_intensity": 22, "raman_active": false, "kinetic_energy": "O 74%, Si 25%"}, {"frequency_cm-1": 629, "symmetry": "B1u (∥ c)", "relative_intensity": 0, "raman_active": false, "kinetic_energy": "O 69%, Si 31%"}, {"frequency_cm-1": 666, "symmetry": "B1g", "relative_intensity": null, "raman_active": true, "kinetic_energy": "O 59%, B 38%"}, {"frequency_cm-1": 672, "symmetry": "B2u (∥ b)", "relative_intensity": 16, "raman_active": false, "kinetic_energy": "O 51%, B 41%"}, {"frequency_cm-1": 706, "symmetry": "B3u (∥ a)", "relative_intensity": 2, "raman_active": false, "kinetic_energy": "O 54%, Si 36%"}, {"frequency_cm-1": 713, "symmetry": "Au", "relative_intensity": null, "raman_active": false, "kinetic_energy": "O 50%, B 32%, Si 19%"}, {"frequency_cm-1": 715, "symmetry": "B3g", "relative_intensity": null, "raman_active": true, "kinetic_energy": "O 54%, B 30%, Si 16%"}, {"frequency_cm-1": 720, "symmetry": "B2g", "relative_intensity": null, "raman_active": true, "kinetic_energy": "O 54%, Si 39%"}, {"frequency_cm-1": 735, "symmetry": "B1u (∥ c)", "relative_intensity": 6, "raman_active": false, "kinetic_energy": "O 47%, Si 43%"}, {"frequency_cm-1": 762, "symmetry": "Ag", "relative_intensity": null, "raman_active": true, "kinetic_energy": "Si 59%, O 40%"}, {"frequency_cm-1": 769, "symmetry": "B3g", "relative_intensity": null, "raman_active": true, "kinetic_energy": "B 57%, O 35%"}, {"frequency_cm-1": 818, "symmetry": "B2u (∥ b)", "relative_intensity": 0, "raman_active": false, "kinetic_energy": "B 45%, O 35%, Si 20%"}, {"frequency_cm-1": 844, "symmetry": "Au", "relative_intensity": null, "raman_active": false, "kinetic_energy": "B 56%, O 39%"}, {"frequency_cm-1": 862, "symmetry": "B1g", "relative_intensity": null, "raman_active": true, "kinetic_energy": "B 79%", "motion": "stretches B–O"}, {"frequency_cm-1": 862, "symmetry": "B3u (∥ a)", "relative_intensity": 0, "raman_active": false, "kinetic_energy": "B 46%, Si 32%, O 22%"}, {"frequency_cm-1": 865, "symmetry": "B2u (∥ b)", "relative_intensity": 31, "raman_active": false, "kinetic_energy": "B 72%, O 23%", "motion": "stretches B–O"}, {"frequency_cm-1": 876, "symmetry": "Au", "relative_intensity": null, "raman_active": false, "kinetic_energy": "B 76%, Si 15%", "motion": "stretches B–O"}, {"frequency_cm-1": 882, "symmetry": "B2g", "relative_intensity": null, "raman_active": true, "kinetic_energy": "Si 36%, B 33%, O 30%"}, {"frequency_cm-1": 891, "symmetry": "Ag", "relative_intensity": null, "raman_active": true, "kinetic_energy": "B 78%", "motion": "stretches B–O"}, {"frequency_cm-1": 901, "symmetry": "B1u (∥ c)", "relative_intensity": 24, "raman_active": false, "kinetic_energy": "B 70%, Si 18%", "motion": "stretches B–O"}, {"frequency_cm-1": 904, "symmetry": "B1g", "relative_intensity": null, "raman_active": true, "kinetic_energy": "B 55%, O 27%, Si 19%", "motion": "stretches B–O"}, {"frequency_cm-1": 917, "symmetry": "Au", "relative_intensity": null, "raman_active": false, "kinetic_energy": "O 63%, Si 26%"}, {"frequency_cm-1": 919, "symmetry": "B1u (∥ c)", "relative_intensity": 33, "raman_active": false, "kinetic_energy": "O 46%, B 40%", "motion": "stretches B–O"}, {"frequency_cm-1": 921, "symmetry": "B3g", "relative_intensity": null, "raman_active": true, "kinetic_energy": "O 60%, B 28%", "motion": "stretches B–O"}, {"frequency_cm-1": 921, "symmetry": "Ag", "relative_intensity": null, "raman_active": true, "kinetic_energy": "O 47%, B 31%, Si 22%", "motion": "stretches B–O"}, {"frequency_cm-1": 928, "symmetry": "B3u (∥ a)", "relative_intensity": 100, "raman_active": false, "kinetic_energy": "B 69%, O 21%", "motion": "stretches B–O"}, {"frequency_cm-1": 933, "symmetry": "B1g", "relative_intensity": null, "raman_active": true, "kinetic_energy": "O 48%, Si 27%, B 25%"}, {"frequency_cm-1": 939, "symmetry": "B1u (∥ c)", "relative_intensity": 64, "raman_active": false, "kinetic_energy": "O 48%, Si 37%"}, {"frequency_cm-1": 943, "symmetry": "B3g", "relative_intensity": null, "raman_active": true, "kinetic_energy": "B 72%, O 17%", "motion": "stretches B–O"}, {"frequency_cm-1": 944, "symmetry": "B2u (∥ b)", "relative_intensity": 59, "raman_active": false, "kinetic_energy": "O 62%, B 26%", "motion": "stretches B–O"}, {"frequency_cm-1": 949, "symmetry": "Ag", "relative_intensity": null, "raman_active": true, "kinetic_energy": "B 47%, O 31%, Si 22%", "motion": "stretches B–O"}, {"frequency_cm-1": 954, "symmetry": "Au", "relative_intensity": null, "raman_active": false, "kinetic_energy": "O 60%, B 30%", "motion": "stretches B–O"}, {"frequency_cm-1": 954, "symmetry": "B2g", "relative_intensity": null, "raman_active": true, "kinetic_energy": "B 71%, O 24%", "motion": "stretches B–O"}, {"frequency_cm-1": 957, "symmetry": "Ag", "relative_intensity": null, "raman_active": true, "kinetic_energy": "B 63%, O 31%", "motion": "stretches B–O"}, {"frequency_cm-1": 959, "symmetry": "B2u (∥ b)", "relative_intensity": 11, "raman_active": false, "kinetic_energy": "O 61%, B 23%, Si 16%", "motion": "stretches B–O"}, {"frequency_cm-1": 964, "symmetry": "B3u (∥ a)", "relative_intensity": 27, "raman_active": false, "kinetic_energy": "O 54%, Si 25%, B 21%"}, {"frequency_cm-1": 975, "symmetry": "B3g", "relative_intensity": null, "raman_active": true, "kinetic_energy": "O 63%, B 24%", "motion": "stretches B–O"}, {"frequency_cm-1": 980, "symmetry": "B1g", "relative_intensity": null, "raman_active": true, "kinetic_energy": "O 63%, B 28%", "motion": "stretches B–O"}, {"frequency_cm-1": 986, "symmetry": "B2g", "relative_intensity": null, "raman_active": true, "kinetic_energy": "B 69%, O 27%", "motion": "stretches B–O"}, {"frequency_cm-1": 1002, "symmetry": "B1g", "relative_intensity": null, "raman_active": true, "kinetic_energy": "O 74%, Si 23%"}, {"frequency_cm-1": 1004, "symmetry": "B1u (∥ c)", "relative_intensity": 16, "raman_active": false, "kinetic_energy": "B 78%", "motion": "stretches B–O"}, {"frequency_cm-1": 1008, "symmetry": "B3g", "relative_intensity": null, "raman_active": true, "kinetic_energy": "O 73%, Si 23%"}, {"frequency_cm-1": 1013, "symmetry": "Ag", "relative_intensity": null, "raman_active": true, "kinetic_energy": "O 71%, Si 26%"}, {"frequency_cm-1": 1014, "symmetry": "B2u (∥ b)", "relative_intensity": 48, "raman_active": false, "kinetic_energy": "O 73%, Si 19%"}, {"frequency_cm-1": 1015, "symmetry": "B3u (∥ a)", "relative_intensity": 0, "raman_active": false, "kinetic_energy": "B 42%, O 39%, Si 19%"}, {"frequency_cm-1": 1016, "symmetry": "B2g", "relative_intensity": null, "raman_active": true, "kinetic_energy": "O 55%, Si 30%"}, {"frequency_cm-1": 1016, "symmetry": "Au", "relative_intensity": null, "raman_active": false, "kinetic_energy": "O 74%, Si 18%"}, {"frequency_cm-1": 1063, "symmetry": "B1g", "relative_intensity": null, "raman_active": true, "kinetic_energy": "O 97%"}, {"frequency_cm-1": 1084, "symmetry": "B2g", "relative_intensity": null, "raman_active": true, "kinetic_energy": "O 61%, B 21%, Si 19%", "motion": "stretches B–O"}, {"frequency_cm-1": 1090, "symmetry": "Au", "relative_intensity": null, "raman_active": false, "kinetic_energy": "O 74%, B 16%"}, {"frequency_cm-1": 1094, "symmetry": "B1u (∥ c)", "relative_intensity": 18, "raman_active": false, "kinetic_energy": "O 67%, B 26%", "motion": "stretches B–O"}, {"frequency_cm-1": 1102, "symmetry": "B3g", "relative_intensity": null, "raman_active": true, "kinetic_energy": "O 70%, B 21%"}, {"frequency_cm-1": 1122, "symmetry": "B2u (∥ b)", "relative_intensity": 3, "raman_active": false, "kinetic_energy": "O 63%, B 28%", "motion": "stretches B–O"}, {"frequency_cm-1": 1123, "symmetry": "B2u (∥ b)", "relative_intensity": 0, "raman_active": false, "kinetic_energy": "O 77%, Si 16%"}, {"frequency_cm-1": 1123, "symmetry": "B1g", "relative_intensity": null, "raman_active": true, "kinetic_energy": "O 66%, B 17%, Si 17%"}, {"frequency_cm-1": 1126, "symmetry": "Ag", "relative_intensity": null, "raman_active": true, "kinetic_energy": "O 66%, B 27%", "motion": "stretches B–O"}, {"frequency_cm-1": 1127, "symmetry": "B3u (∥ a)", "relative_intensity": 10, "raman_active": false, "kinetic_energy": "O 52%, B 41%", "motion": "stretches B–O"}, {"frequency_cm-1": 1132, "symmetry": "B3g", "relative_intensity": null, "raman_active": true, "kinetic_energy": "O 75%, Si 17%"}, {"frequency_cm-1": 1141, "symmetry": "Au", "relative_intensity": null, "raman_active": false, "kinetic_energy": "O 71%, Si 15%", "motion": "stretches B–O"}, {"frequency_cm-1": 1149, "symmetry": "B1u (∥ c)", "relative_intensity": 3, "raman_active": false, "kinetic_energy": "O 68%, Si 18%", "motion": "stretches B–O"}, {"frequency_cm-1": 1152, "symmetry": "B3u (∥ a)", "relative_intensity": 21, "raman_active": false, "kinetic_energy": "O 65%, B 22%", "motion": "stretches B–O"}, {"frequency_cm-1": 1164, "symmetry": "B2g", "relative_intensity": null, "raman_active": true, "kinetic_energy": "O 62%, B 28%", "motion": "stretches B–O"}]}, "ground_state": {"method": "r²SCAN", "program": "dft", "energy_above_hull_meV_per_atom": 0, "magnetic_order": "none"}, "notes_on_the_results": {"notes": ["The Born charges, as means over directions and each element's atoms, are 2.70 for Ba, 3.27 for Si, 2.62 for B and −1.81 for O. A line's dipole needn't follow from the mean Born charges, since their principal values run from −2.82 to −1.07 for O."]}, "run_times": {"this_property": ["r²SCAN DFPT Γ-point phonons, permittivity and Born charges with their ground state (52 atoms, 3×3×3 k-mesh, further k-points of its own for the field's response): 3.5 min on 16 vCPUs (AMD EPYC)."]}}